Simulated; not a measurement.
{"formula": "NaFeZr2F11", "space_group": "C2/m", "property": "surface energy and band edges", "of": {"face": "(1 0 0)", "termination": "half a plane of F, with F at 0.18 Å beneath it as cut"}, "method": {"name": "r²SCAN+U (U = 2.5 eV on Fe) on a slab", "program": "dft"}, "notes": ["The cut leaves half of one plane on each side, and a face that ends in a whole plane can have very different values.", "The cut breaks 3.8 Fe–F (2.02 Å) and 3.8 Na–F (2.20 Å) bonds per nm², for the two new faces together.", "In the slab, the orbitals that have a U started from the crystal's own filling. The free atoms were slightly shaken. The outer ions' other fillings weren't searched, and one may lie lower.", "The slab is bare and stoichiometric. A learned potential (PET-OMat) chose its cut and starting positions, from which r²SCAN+U relaxed it.", "The remaining notes are on the crystal's structure and ground state.", "In our tests on five chlorides and bromides, the gap in r²SCAN with a U was up to 1.5 eV too narrow. We have tested no fluoride, whose gap may be several eV too narrow.", "r²SCAN+U can choose the wrong magnetic order, or give one to a crystal that really has none."], "caution": "Some of these results are doubtful; see the notes after them.", "values": {"surface_energy_J_per_m2": null, "ionisation_energy_eV": null, "electron_affinity_eV": null}, "structure": {"cell": {"a": 9.152, "b": 6.764, "c": 7.823, "beta": 116.49}, "sites": [["Na", "2a", 0, 0, 0], ["Fe", "2c", 0, 0, 0.5], ["Zr", "4i", 0.4948, 0, 0.7654], ["F", "2d", 0, 0.5, 0.5], ["F", "4g", 0, 0.3294, 0], ["F", "4i", 0.2457, 0, 0.6514], ["F", "4i", 0.267, 0, 0.1068], ["F", "8j", 0.0188, 0.2078, 0.3094]], "relaxed_in": "r²SCAN+U (U = 2.5 eV on Fe)", "starting_structure": "a measured one from the Crystallography Open Database", "slab": {"atoms": 90, "thickness_A": 12.3, "surface_cell": {"a": 10.34, "b": 10.34, "gamma": 98.3}}}, "ground_state": {"method": "r²SCAN+U", "program": "dft", "energy_above_hull_meV_per_atom": 3, "magnetic_order": "antiferromagnetic", "kind_of_order_is_decided_in_this_method": false}, "notes_on_the_results": {"notes": ["Those differ slightly, which adds to the error of any difference between the runs, and can by itself fail a check.", "The slab, or the cell that it's set against, may not have kept the crystal's state of spins and orbitals. So its figures are unreliable, and none is given as a value.", "The remaining notes are on the crystal's structure and ground state.", "The magnetic order is undecided, since the lowest states are too close to rank with confidence.", "The gap depends on the order: in r²SCAN+U and on the same k-points, another state, with a net moment of 4.0 μB per formula unit, has a gap that is 0.05 eV narrower."], "on_the_method": {"known_error": "None applies, since it gives no value."}}, "run_times": {"this_property": ["The learned potential PET-OMat, first guess at the structure, which DFT may not use (30 atoms): 13 s on 4 vCPUs (AMD EPYC).", "The learned potential PET-OMat, screening and relaxations of candidate slabs, 4 runs: from 79 s (at most 96 atoms, 1 face) to 9.2 min (at most 96 atoms, 8 faces) on 16 vCPUs (AMD EPYC), summing to 21 min.", "r²SCAN+U relaxation in a fixed cell, with its SCF unconverged, 2 runs (spin-polarised, cell with vacuum): 16 min (60 atoms, 9 k-points) and 54 min (90 atoms, 4 k-points, 2 steps) on 16 vCPUs (Intel Xeon).", "r²SCAN+U relaxation in a fixed cell, 2 runs (spin-polarised, cell with vacuum): 34 min (60 atoms, 9 k-points, 8 steps) and 4.2 h (90 atoms, 4 k-points, 10 steps) on 32 vCPUs (Intel Xeon).", "r²SCAN+U single point, 11 runs (spin-polarised): from 14 s (30 atoms, 24 k-points) to 7.7 min (90 atoms, 12 k-points, cell with vacuum) on 16 vCPUs, summing to 25 min.", "r²SCAN+U relaxation in a fixed cell, 7 runs (spin-polarised): from 45 s (30 atoms, 24 k-points, 6 steps) to 9.7 min (90 atoms, 9 k-points, cell with vacuum, 8 steps) on 16 vCPUs, summing to 33 min.", "r²SCAN+U single point with band energies, 4 runs (spin-polarised): from 10 s (30 atoms, 20 k-points, bands at 1 k-point) to 9.6 min (90 atoms, 12 k-points, bands at 29 k-points, cell with vacuum) on 16 vCPUs (Intel Xeon), summing to 18 min.", "r²SCAN+U single point, with its SCF unconverged (90 atoms, 12 k-points, spin-polarised, cell with vacuum): 88 min on 16 vCPUs (Intel Xeon).", "r²SCAN+U single point (90 atoms, 12 k-points, spin-polarised, cell with vacuum): 37 min on 32 vCPUs (Intel Xeon).", "HSE06 single point with band energies (30 atoms, 12 k-points, bands at 3 k-points, spin-polarised): 74 s on 16 vCPUs (Intel Xeon).", "HSE06 single point, with its SCF unconverged (60 atoms, 6 k-points, spin-polarised, cell with vacuum): 15 min on 16 vCPUs (Intel Xeon).", "HSE06 single point (60 atoms, 6 k-points, spin-polarised, cell with vacuum): 2.4 h on 16 vCPUs (Intel Xeon).", "Together these used 283 vCPU-hours.", "These runs were for 4 cuts of its faces together."]}}